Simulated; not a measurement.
{"material": "amorphous SiO₂/largely crystalline HfO₂ with an oxide layer of 50% Ce and 50% Po", "family": "dipole layers between amorphous silica and largely crystalline hafnia", "design": {"dopant": "Ce", "codopant": "Po", "share": 50}, "added_cations_1e14_per_cm2": {"Ce": 3.63, "Po": 3.63}, "method": "Learned potentials made this structure. NEP89 quenched the two films, and PET-MAD relaxed them, and then, with every mass set to 25 u, melted the middle of the stack at 5000 K, held it at 3200 K for 4.5 ps, cooled it to 1400 K in 9 ps and then to 100 K, and relaxed it. r²SCAN at 500 eV (PAW, Γ point, dipole correction) then relaxed it for up to 12 steps, towards 0.12 eV/Å. Atoms tagged 0 stayed where the potentials put them, and those tagged 2 moved as one body. The undoped stacks' and crystalline oxides' values were calculated beforehand in the DFT code, with the same PAW files. A threshold shift is the vacuum step of a blank, which is the same stack with a layer of HfO₂, less this stack's.", "check_against_measurements": "This method missed its check: for six elements, differences between mean shifts were 0.32 V off, where 0.25 was allowed and predicting no change gives 0.44. That supports a large change's direction, and not its size. The other quantities are unchecked. No measured shift was compared for Ce. No measured shift was compared for Po.", "limits": "There is no silicon channel, gate metal or fixed charge, and the layer was put at the interface by hand. The potentials have no explicit long-range electrostatics. PET-MAD's energies favour large dipoles more than r²SCAN's do, so it probably exaggerates differences between layers. The slab's free faces can set its gap. The melt's height is fixed by an assumed volume for each oxide, which the added thickness mostly repeats.", "note": "This is one small glass. Its step scatters from glass to glass by 0.6 to 1.2 V, depending on the layer, so only the mean of many is a prediction. A state's shares are as the DFT code divides it among the atoms, and another division would give other shares.", "zero_of_the_shifts": "The blank only adds HfO₂ to HfO₂, which should shift nothing, yet its vacuum step lies 0.26 ± 0.05 V from that of the stack with no layer, for an unknown cause. So the zero of these shifts is unsure by about that much, and those from the blank were mostly more negative than the measured ones.", "threshold_shift_of_all_cells_V": {"mean": -0.741, "standard_error": 0.06, "cells": 122, "mean_from_the_stack_with_no_layer": -0.474}, "r2SCAN": {"vacuum_step_hafnia_less_silica_eV": -0.79, "slab_gap_eV": 1.584, "highest_filled_state_shares": {"O": 0.95, "Si": 0.0, "Hf": 0.05, "Ce": 0.0, "Po": 0.0}, "lowest_empty_state_shares": {"O": 0.04, "Si": 0.0, "Hf": 0.0, "Ce": 0.96, "Po": 0.0}, "threshold_shift_V": -0.126, "largest_force_left_eV_per_angstrom": 1.135, "dopants": {"Ce": {"effective_coordination_number": 4.3, "oxygen_bond_angstrom": 2.186, "share_of_its_oxygens_on_Si": 0.28, "share_of_its_oxygens_on_Hf": 0.56}, "Po": {"effective_coordination_number": 4.28, "oxygen_bond_angstrom": 2.13, "share_of_its_oxygens_on_Si": 0.5, "share_of_its_oxygens_on_Hf": 0.31}}, "Si_O_Si_bridges": 41, "oxygens_on_one_Si": 14, "O_O_bonds": 0}, "structure_from_the_learned_potentials": {"cell_angstrom": [10.5, 10.5, 30.0], "elements": "O O O O O O O O O O Si O O Si O Si O Si Si Si O O Si O Si Si O O O O O O O O O Si Si Si Si O O O O Si Si Si Si O O O O O O Si O Si Si Si O Si Si O O O Si O O O O O O O O O Hf O O Hf O O O O Hf Hf O Hf Hf O O O O O O O Hf Hf Hf O O O Hf O O O O Hf O O O O O Hf Hf O O O O Hf O O O Hf Hf O O Hf Hf O O O Hf O Hf O O Hf Hf O Hf O Hf O O O Ce Po Po O O Ce O Po O O O O O O O O Po Ce Ce O O O O O", "tags": "111111010110011001101100110001111110100000001100101011010100010101000000212212122222111121121111122112211112221212222211212122112222211111212211111111111111111111111111", "positions_angstrom": [[10.495, 3.4, 13.563], [3.08, 8.261, 11.779], [9.788, 10.273, 11.104], [1.504, 0.391, 9.91], [9.93, 4.738, 11.209], [4.585, 7.963, 19.178], [4.453, 9.65, 6.941], [1.972, 8.41, 14.287], [8.537, 1.467, 6.492], [8.481, 6.936, 10.91], [3.382, 6.717, 12.201], [7.376, 3.233, 5.179], [0.946, 4.693, 7.181], [4.476, 1.207, 11.79], [5.961, 7.9, 10.665], [6.876, 3.673, 9.103], [5.668, 2.308, 6.704], [7.776, 5.088, 15.148], [1.768, 1.958, 10.342], [7.638, 4.477, 6.22], [7.511, 4.691, 10.151], [6.982, 2.103, 9.555], [7.037, 1.801, 5.964], [3.736, 7.984, 9.0], [0.786, 2.44, 14.645], [10.483, 10.316, 9.667], [4.227, 7.091, 6.593], [0.634, 2.072, 6.772], [2.06, 8.692, 7.074], [7.7, 9.189, 12.034], [2.187, 3.17, 15.0], [1.235, 0.887, 14.223], [8.496, 2.663, 11.952], [0.62, 2.346, 11.384], [6.847, 6.999, 13.036], [10.15, 5.696, 7.205], [5.728, 6.985, 14.231], [1.544, 3.213, 7.51], [5.978, 0.838, 9.351], [6.539, 0.26, 5.587], [0.088, 8.867, 8.907], [5.784, 6.479, 8.57], [7.687, 3.846, 7.718], [4.573, 2.698, 7.83], [7.235, 7.71, 11.634], [4.868, 7.097, 9.778], [0.469, 8.68, 7.325], [9.09, 5.178, 6.08], [3.533, 6.303, 16.997], [5.279, 3.87, 8.745], [5.414, 2.25, 12.579], [10.352, 9.984, 6.549], [3.8, 0.274, 12.985], [9.056, 9.898, 12.516], [9.738, 0.863, 8.679], [9.957, 3.287, 12.015], [5.798, 6.813, 6.962], [8.91, 5.529, 10.209], [4.536, 1.378, 8.786], [9.944, 0.983, 7.079], [3.575, 8.362, 7.411], [10.143, 9.0, 13.33], [6.461, 5.6, 6.133], [4.345, 6.606, 13.505], [6.073, 9.755, 6.804], [5.463, 0.32, 10.811], [9.519, 5.755, 8.698], [6.605, 8.215, 6.652], [3.15, 3.108, 7.169], [6.627, 10.364, 8.22], [1.504, 2.949, 9.098], [10.481, 7.232, 6.808], [4.67, 1.442, 23.003], [10.144, 8.177, 20.339], [1.168, 8.163, 24.393], [1.165, 9.417, 22.81], [7.752, 10.124, 19.019], [6.416, 5.578, 23.293], [4.414, 3.585, 16.239], [1.17, 6.692, 23.005], [6.416, 4.204, 24.763], [8.164, 9.419, 22.81], [9.917, 5.58, 23.293], [4.669, 2.911, 24.395], [3.513, 0.558, 16.806], [1.197, 6.473, 20.574], [10.404, 2.166, 18.248], [9.941, 5.36, 21.159], [8.167, 6.694, 23.003], [6.464, 2.995, 20.69], [3.821, 2.694, 19.759], [1.17, 4.166, 22.813], [6.632, 8.142, 20.778], [6.387, 2.248, 17.812], [1.133, 9.772, 20.586], [2.99, 1.14, 18.81], [4.628, 4.135, 20.704], [2.919, 1.764, 24.82], [2.917, 4.205, 24.771], [1.247, 5.964, 15.634], [8.209, 4.231, 20.672], [9.913, 1.765, 24.82], [2.919, 7.015, 24.821], [8.195, 9.224, 15.808], [6.106, 1.226, 14.988], [5.957, 4.017, 17.307], [2.016, 5.936, 12.599], [6.417, 9.455, 24.768], [8.168, 1.447, 22.994], [4.668, 6.694, 23.001], [4.946, 0.292, 19.186], [9.915, 0.329, 23.294], [6.19, 6.779, 19.421], [6.416, 7.013, 24.82], [9.917, 7.015, 24.819], [4.673, 9.418, 22.808], [4.664, 4.166, 22.812], [2.917, 0.329, 23.293], [2.156, 9.661, 18.73], [8.085, 5.615, 19.162], [1.166, 1.442, 23.01], [4.731, 9.404, 20.637], [4.669, 8.163, 24.393], [1.178, 6.376, 18.574], [2.918, 9.456, 24.762], [8.167, 2.913, 24.389], [7.246, 2.059, 13.436], [6.431, 0.135, 21.23], [8.167, 4.171, 22.807], [6.422, 1.762, 24.818], [8.166, 8.164, 24.394], [9.916, 4.207, 24.764], [6.42, 0.326, 23.292], [2.931, 5.365, 21.083], [8.651, 0.567, 13.551], [8.407, 9.217, 20.686], [6.748, 1.327, 19.541], [6.391, 5.461, 21.133], [1.167, 2.915, 24.397], [3.033, 0.094, 21.104], [2.918, 5.577, 23.298], [9.912, 9.456, 24.765], [1.076, 1.227, 19.625], [10.412, 4.264, 17.708], [2.339, 4.534, 16.897], [9.467, 6.014, 17.557], [6.521, 9.236, 16.803], [3.224, 1.966, 11.054], [5.202, 4.992, 18.863], [2.492, 8.038, 17.43], [7.626, 3.747, 14.314], [1.936, 9.728, 12.71], [4.101, 6.118, 10.841], [8.8, 2.653, 19.526], [0.567, 8.497, 16.607], [10.342, 2.132, 15.932], [9.864, 0.375, 17.664], [7.844, 4.637, 16.742], [2.294, 8.055, 20.784], [9.049, 6.052, 15.073], [0.594, 6.75, 13.934], [4.071, 1.609, 15.172], [10.127, 10.208, 15.768], [1.932, 2.617, 17.765], [5.54, 8.304, 15.16], [6.279, 5.777, 15.185], [7.042, 7.482, 17.7], [9.807, 0.093, 21.222]]}, "structure_after_r2SCAN": {"cell_angstrom": [10.5, 10.5, 30.0], "elements": "O O O O O O O O O O Si O O Si O Si O Si Si Si O O Si O Si Si O O O O O O O O O Si Si Si Si O O O O Si Si Si Si O O O O O O Si O Si Si Si O Si Si O O O Si O O O O O O O O O Hf O O Hf O O O O Hf Hf O Hf Hf O O O O O O O Hf Hf Hf O O O Hf O O O O Hf O O O O O Hf Hf O O O O Hf O O O Hf Hf O O Hf Hf O O O Hf O Hf O O Hf Hf O Hf O Hf O O O Ce Po Po O O Ce O Po O O O O O O O O Po Ce Ce O O O O O", "tags": "111111010110011001101100110001111110100000001100101011010100010101000000212212122222111121121111122112211112221212222211212122112222211111212211111111111111111111111111", "positions_angstrom": [[10.486, 3.416, 13.531], [3.221, 8.312, 11.884], [9.853, 10.243, 11.095], [1.534, 0.399, 9.86], [9.982, 4.734, 11.156], [5.007, 8.062, 18.874], [4.453, 9.65, 6.941], [2.148, 8.866, 14.466], [8.537, 1.467, 6.492], [8.503, 6.933, 10.898], [3.408, 6.74, 12.283], [7.376, 3.233, 5.179], [0.946, 4.693, 7.181], [4.554, 1.256, 11.744], [6.012, 7.95, 10.616], [6.876, 3.673, 9.103], [5.668, 2.308, 6.704], [7.993, 5.207, 14.85], [1.817, 1.95, 10.317], [7.638, 4.477, 6.22], [7.518, 4.691, 10.148], [6.978, 2.103, 9.547], [7.037, 1.801, 5.964], [3.736, 7.984, 9.0], [0.874, 2.506, 14.563], [10.511, 10.319, 9.651], [4.227, 7.091, 6.593], [0.634, 2.072, 6.772], [2.06, 8.692, 7.074], [7.772, 9.153, 12.092], [2.318, 3.22, 14.836], [1.312, 0.979, 14.096], [8.602, 2.615, 11.782], [0.733, 2.346, 11.415], [6.792, 6.941, 12.95], [10.15, 5.696, 7.205], [5.786, 6.969, 14.231], [1.544, 3.213, 7.51], [5.978, 0.838, 9.351], [6.539, 0.26, 5.587], [0.088, 8.867, 8.907], [5.784, 6.479, 8.57], [7.687, 3.846, 7.718], [4.573, 2.698, 7.83], [7.26, 7.71, 11.611], [4.884, 7.118, 9.795], [0.469, 8.68, 7.325], [9.09, 5.178, 6.08], [3.583, 6.305, 16.662], [5.279, 3.87, 8.745], [5.533, 2.314, 12.446], [10.352, 9.984, 6.549], [3.903, 0.366, 12.968], [9.135, 9.887, 12.517], [9.738, 0.863, 8.679], [10.032, 3.295, 11.956], [5.798, 6.813, 6.962], [8.922, 5.526, 10.205], [4.536, 1.378, 8.786], [9.944, 0.983, 7.079], [3.575, 8.362, 7.411], [10.264, 9.015, 13.307], [6.461, 5.6, 6.133], [4.36, 6.585, 13.608], [6.073, 9.755, 6.804], [5.491, 0.29, 10.799], [9.519, 5.755, 8.698], [6.605, 8.215, 6.652], [3.15, 3.108, 7.169], [6.627, 10.364, 8.22], [1.504, 2.949, 9.098], [10.481, 7.232, 6.808], [5.026, 1.458, 22.737], [10.44, 8.185, 20.108], [1.524, 8.179, 24.127], [1.522, 9.432, 22.544], [8.017, 10.145, 18.717], [6.773, 5.594, 23.026], [4.628, 3.611, 16.137], [1.526, 6.707, 22.739], [6.772, 4.219, 24.497], [8.52, 9.434, 22.544], [10.274, 5.596, 23.027], [5.026, 2.927, 24.128], [3.974, 0.413, 16.702], [1.506, 6.413, 20.389], [10.728, 2.063, 18.121], [10.242, 5.377, 20.892], [8.523, 6.71, 22.737], [6.724, 3.026, 20.444], [4.036, 2.873, 19.4], [1.527, 4.181, 22.547], [6.989, 8.166, 20.542], [6.766, 2.442, 17.565], [1.442, 9.792, 20.316], [3.352, 1.15, 18.644], [4.97, 4.195, 20.422], [3.276, 1.779, 24.554], [3.273, 4.22, 24.505], [0.809, 5.437, 15.759], [8.528, 4.211, 20.423], [10.269, 1.781, 24.554], [3.276, 7.031, 24.555], [8.455, 9.389, 15.632], [6.257, 1.283, 14.843], [6.296, 4.181, 16.967], [2.008, 6.094, 12.744], [6.773, 9.471, 24.502], [8.524, 1.462, 22.728], [5.024, 6.709, 22.735], [5.308, 0.406, 18.983], [10.271, 0.345, 23.028], [6.631, 6.779, 19.178], [6.772, 7.028, 24.554], [10.274, 7.03, 24.553], [5.03, 9.434, 22.542], [5.021, 4.182, 22.546], [3.273, 0.345, 23.027], [2.297, 9.767, 18.364], [8.337, 5.503, 18.892], [1.523, 1.457, 22.744], [5.209, 9.481, 20.39], [5.025, 8.178, 24.126], [1.486, 6.262, 18.399], [3.274, 9.472, 24.496], [8.524, 2.929, 24.123], [7.363, 2.104, 13.304], [6.854, 0.184, 20.954], [8.524, 4.186, 22.541], [6.778, 1.778, 24.551], [8.523, 8.179, 24.128], [10.272, 4.222, 24.498], [6.776, 0.342, 23.026], [3.282, 5.428, 20.84], [8.768, 0.615, 13.482], [8.742, 9.278, 20.416], [7.144, 1.446, 19.246], [6.732, 5.481, 20.885], [1.524, 2.93, 24.131], [3.401, 0.046, 20.786], [3.275, 5.592, 23.031], [10.269, 9.472, 24.499], [1.449, 1.279, 19.517], [10.768, 4.124, 17.902], [2.562, 4.399, 16.767], [9.98, 5.876, 17.363], [6.83, 9.28, 16.69], [3.282, 1.968, 11.01], [5.52, 5.1, 18.56], [2.895, 7.963, 17.577], [7.686, 3.865, 14.054], [2.086, 9.807, 12.703], [4.139, 6.166, 10.902], [9.045, 2.513, 19.366], [0.575, 8.024, 16.275], [10.499, 2.141, 15.894], [10.267, 0.219, 17.569], [8.322, 4.702, 16.389], [2.575, 8.041, 20.204], [9.044, 6.33, 14.439], [0.646, 6.944, 14.289], [4.231, 1.612, 15.101], [10.465, 10.14, 15.638], [2.236, 2.356, 17.407], [5.751, 8.307, 15.14], [6.428, 5.756, 15.173], [7.448, 7.531, 17.494], [10.138, 0.124, 20.943]]}, "run_times": ["melt and quench of 2 cells with the learned potential PET-MAD, 64 runs (168 atoms): 2,161 to 6,933 s each on 4 vCPUs (AMD EPYC, Intel Xeon).", "r²SCAN relaxation, 127 runs (168 atoms): 713 to 6,654 s each on 16 vCPUs (AMD EPYC, Intel Xeon).", "HSE06 single point, 4 runs (168 atoms): 959 to 1,657 s each on 16 vCPUs (AMD EPYC, Intel Xeon).", "r²SCAN relaxation, with no result as it passed its time limit: 21,604 s on 16 vCPUs (Intel Xeon)."]}